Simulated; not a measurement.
{"series": "The inversion domain boundary of the type IDB* on (1 0 -1 0) in wurtzite GaN, by biaxial strain", "what_changes": "the biaxial strain", "about": "These values are gathered from the members' own records, and the series may have further members that aren't given here. A pair of members is compared in the methods that have both. The methods disagree on it if two put it in opposite orders, each by more than any stated margin, and it's otherwise too close to tell if one is within that margin. Signs are counted likewise. A percentage is null where the mean size is within the margin. Agreement between methods doesn't show that they're right.", "quantities": [{"quantity": "the fault's energy, in mJ/m²", "methods_and_checks": [{"for": ["−2% of biaxial strain", "+2% of biaxial strain"], "about": "r²SCAN relaxed a member in the DFT code, with plane waves and PAW, and any other functional is a single point on that structure, scaled to its own volume but for HSE06 and TASK. The strain lies in the fault's plane, and the crystal is free along the normal. Boundaries of this sort haven't been checked against measurements. The effect of strain or of carriers hasn't been checked against measurements."}, {"for": ["none"], "about": "r²SCAN relaxed a member in the DFT code, with plane waves and PAW, and any other functional is a single point on that structure, scaled to its own volume but for HSE06 and TASK. Boundaries of this sort haven't been checked against measurements."}], "members": [{"member": "−2% of biaxial strain", "r2SCAN": 402.0, "HSE06": 390.0, "PBEsol": 397.0, "LDA": 431.0}, {"member": "none", "r2SCAN": 323.0, "HSE06": 308.0, "PBEsol": 321.0, "LDA": 351.0}, {"member": "+2% of biaxial strain", "r2SCAN": 238.0, "HSE06": 222.0, "PBEsol": 238.0, "LDA": 264.0}], "agreement": {"margin": 2.0, "all methods": {"on_each_member's_sign": {"agree": 3, "disagree": 0}, "on_each_pair's_order": {"agree": 3, "disagree": 0}}, "HSE06 against r2SCAN": {"on_each_member's_sign": {"agree": 3, "disagree": 0}, "on_each_pair's_order": {"agree": 3, "disagree": 0}, "mean_difference": -14.3, "mean_absolute_difference_as_percent_of_the_mean_size": 4.5, "mean_absolute_difference_in_changes_between_members_as_percent_of_their_mean_size": 2.4}, "PBEsol against r2SCAN": {"on_each_member's_sign": {"agree": 3, "disagree": 0}, "on_each_pair's_order": {"agree": 3, "disagree": 0}, "mean_difference": -2.33, "mean_absolute_difference_as_percent_of_the_mean_size": 0.7, "mean_absolute_difference_in_changes_between_members_as_percent_of_their_mean_size": 3.0}, "LDA against r2SCAN": {"on_each_member's_sign": {"agree": 3, "disagree": 0}, "on_each_pair's_order": {"agree": 3, "disagree": 0}, "mean_difference": 27.7, "mean_absolute_difference_as_percent_of_the_mean_size": 8.6, "mean_absolute_difference_in_changes_between_members_as_percent_of_their_mean_size": 1.8}}}, {"quantity": "the narrowing of the gap in the repeated cell, in eV", "methods_and_checks": [{"for": ["−2% of biaxial strain", "+2% of biaxial strain"], "about": "Repeating the fault confines an edge that it doesn't bind, which lessens a narrowing or makes it negative. A lone fault has no such part. r²SCAN relaxed a member in the DFT code, with plane waves and PAW, and any other functional is a single point on that structure, scaled to its own volume but for HSE06 and TASK. Against 12 measured falls of an exciton's energy at stacking faults, HSE06's narrowing had a median error of 23% (0.03 eV). It was within 15% for six of seven faults in 4H-SiC and 78% too large for the (4,1) fault, and 31 to 52% too small in GaN, ZnO and GaAs. Other boundaries' levels weren't checked. Cells half as long again moved five narrowings by 0.02 eV (14%) on average, and more than doubled 3C-SiC's, which is polar. The effect of strain or of carriers hasn't been checked against measurements."}, {"for": ["none"], "about": "Repeating the fault confines an edge that it doesn't bind, which lessens a narrowing or makes it negative. A lone fault has no such part. r²SCAN relaxed a member in the DFT code, with plane waves and PAW, and any other functional is a single point on that structure, scaled to its own volume but for HSE06 and TASK. Against 12 measured falls of an exciton's energy at stacking faults, HSE06's narrowing had a median error of 23% (0.03 eV). It was within 15% for six of seven faults in 4H-SiC and 78% too large for the (4,1) fault, and 31 to 52% too small in GaN, ZnO and GaAs. Other boundaries' levels weren't checked. Cells half as long again moved five narrowings by 0.02 eV (14%) on average, and more than doubled 3C-SiC's, which is polar."}], "members": [{"member": "−2% of biaxial strain", "HSE06": -0.011, "r2SCAN": -0.01, "TASK": -0.014}, {"member": "none", "HSE06": -0.001, "r2SCAN": 0.001, "TASK": 0.007}, {"member": "+2% of biaxial strain", "HSE06": -0.025, "r2SCAN": -0.024, "TASK": -0.026}], "agreement": {"margin": 0.01, "all methods": {"on_each_member's_sign": {"agree": 1, "disagree": 0, "too_close_to_tell": 2}, "on_each_pair's_order": {"agree": 2, "disagree": 0, "too_close_to_tell": 1}}, "r2SCAN against HSE06": {"on_each_member's_sign": {"agree": 1, "disagree": 0, "too_close_to_tell": 2}, "on_each_pair's_order": {"agree": 2, "disagree": 0, "too_close_to_tell": 1}, "mean_difference": 0.00133, "mean_absolute_difference_as_percent_of_the_mean_size": 10.8, "mean_absolute_difference_in_changes_between_members_as_percent_of_their_mean_size": 4.2}, "TASK against HSE06": {"on_each_member's_sign": {"agree": 2, "disagree": 0, "too_close_to_tell": 1}, "on_each_pair's_order": {"agree": 2, "disagree": 0, "too_close_to_tell": 1}, "mean_difference": 0.00133, "mean_absolute_difference_as_percent_of_the_mean_size": 32.4, "mean_absolute_difference_in_changes_between_members_as_percent_of_their_mean_size": 45.8}}}]}